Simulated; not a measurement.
{"material": "P4₂/mnm RuO₂(110) on Pm-3m TmMg(110)", "family": "joints between two conductors", "design": {"substrate": "TmMg", "film": "RuO2", "fit": 1}, "method": "One abrupt interface between two stoichiometric slabs in vacuum, at 0 K, with the film strained to the substrate. Each crystal was relaxed beforehand in r²SCAN+rVV10 in VASP. The learned potential PET-MAD ranked its faces and endings, and with D3 chose the arrangement, and but for a ferromagnet set the film's thinning and inner displacements and each slab's far face, which DFT holds as they are. r²SCAN+rVV10 in our DFT code (PAW, 480 eV, dipole correction) relaxed up to 6 Å on each side of the interface, and the same atoms of each slab alone, for up to three pairs of endings. The values are those of the pair with the highest work of separation less what its two cuts cost in the potential.", "check_against_measurements": {"summary": "The works were compared with published values for 30 pairs. The 6 pairs of solid elements, whose values rest on estimated surface energies, were 0.27 J/m² off (root mean square), but the 24 of a metal on a carbide, nitride or boride, mostly measured as liquid drops and then raised by 28% (the median by which the solid metals' calculated surface energies exceed their liquids' measured surface tensions), were 1.3 J/m² too high on average, and their differences hardly beat predicting none (1.15 against 1.26 J/m²). The work functions of 41 faces, nearly all of elements, were 0.31 eV off, and 0.11 eV too low on average. Works between other compounds, and the distance, are unchecked. About a fifth of the library was added after this comparison: most of its magnets, ordered alloys and semimetals, every crystal of over 24 atoms, and those with Pr, Nd or a noble gas.", "properties": {"work of separation": {"bar": "missed, with an error in a change of 1.18 J/m², against a bar of 0.45 and 1.44 for predicting no change", "least_change_taken_as_resolved": "1.45 J/m²"}, "contact potential": {"bar": "missed, with an error in a change of 0.41 eV, against a bar of 0.30 and 0.82 for predicting no change", "least_change_taken_as_resolved": "0.45 eV"}}}, "warnings": ["The 4f electrons of Tm are held in the core, as for a trivalent atom.", "Nothing tests whether the two crystals would react, or whether this interface could be grown. Other faces, endings or oxygen contents can give very different values."], "caution": "Some of these results are doubtful; see the notes after them.", "substrate": {"formula": "TmMg", "space_group": "Pm-3m", "lattice_lengths_A": [3.736, 3.736, 3.736], "face": "(110)", "cells_in_the_ending": 1, "outer_planes_before_relaxing": "TmMg, TmMg at 2.6 Å", "bare_work_function_eV": 3.84}, "film": {"formula": "RuO2", "space_group": "P4_2/mnm", "lattice_lengths_A": [4.469, 4.469, 3.11], "face": "(110)", "cells_in_the_ending": 1, "outer_planes_before_relaxing": "O, Ru₂O₂ at 1.2 Å, O at 2.5 Å", "bare_work_function_eV": 5.5}, "fit": "3 cells of RuO₂(110) on 3 of TmMg(110), with [1-10] along [1-11], in 59.2 Å² and 102 atoms; the film is strained by +2.4% and −1.9% in the plane and +0.6% along its normal", "values": {"work_of_separation_J_per_m2": 5.82, "shortest_distance_across_A": 1.99, "contact_potential_eV": 1.66}, "standard_errors": {}, "definitions": {"work_of_separation_J_per_m2": "The energy to part the interface into two relaxed slabs, with the film still strained.", "shortest_distance_across_A": "The shortest distance between an atom of the substrate and one of the film.", "contact_potential_eV": "The film's work function less the substrate's, on the bare faces that join."}, "search": ["the learned potential PET-MAD, with D3's dispersion, relaxed 32 placings, and has a work of separation of 5.55 J/m² for this one", "TmMg ends, before relaxing and in one cell of its face, in TmMg, TmMg at 2.6 Å", "RuO₂ ends, before relaxing and in one cell of its face, in O, Ru₂O₂ at 1.2 Å, O at 2.5 Å", "the potential has no spin, and was given Y in place of Tm"], "other_endings": [], "bonding": "shortest distance across 1.99 Å (O–Mg, the film's atom first); contacts within 1.17 times their covalent radii and 0.7 Å of both atoms' shortest: O–Mg 13.5 per nm² at 1.99–2.08 Å, O–Tm 16.9 per nm² at 2.12–2.23 Å, Ru–Tm 5.1 per nm² at 2.71–2.81 Å", "structure": {"cell_A": [[3.736, 5.284, 0.0], [-7.472, 5.284, 0.0], [0.0, 0.0, 38.4]], "symbols": "Tm Mg Tm Mg Tm Mg Tm Mg Tm Mg Tm Mg Tm Mg Tm Mg Tm Mg Tm Mg Tm Mg Tm Mg Tm Mg Tm Mg Tm Mg O Ru Ru O O O O Ru Ru O O O O Ru Ru O O O O Ru Ru O O O O Ru Ru O O O O Ru Ru O O O O Ru Ru O O O O Ru Ru O O O O Ru Ru O O O O Ru Ru O O O O Ru Ru O O O O Ru Ru O O O", "substrate_atoms": 30, "positions_from_the_learned_potential_A": [[-3.74, 5.27, 7.31], [-1.87, 7.92, 7.16], [-3.74, 7.92, 9.85], [-1.87, 5.28, 9.93], [-3.74, 5.28, 12.59], [-1.87, 7.93, 12.59], [-3.81, 7.79, 15.39], [-1.9, 5.21, 15.2], [-3.58, 5.27, 18.38], [-1.75, 8.05, 18.41], [-3.74, 10.56, 7.31], [-5.61, 7.92, 7.16], [-0.0, 2.64, 9.85], [-5.6, 5.28, 9.93], [0.0, 0.0, 12.59], [1.87, 2.64, 12.59], [0.1, 2.68, 15.16], [-5.72, 5.21, 15.33], [-4.01, 10.07, 18.32], [1.44, 2.34, 18.44], [-0.0, 5.27, 7.31], [-1.87, 2.63, 7.16], [-0.0, 7.92, 9.85], [1.87, 5.28, 9.93], [0.0, 5.28, 12.59], [-1.87, 2.64, 12.59], [-0.06, 7.93, 15.41], [1.97, 5.34, 15.24], [0.0, 5.45, 17.95], [-1.73, 2.6, 17.85], [1.46, 4.18, 31.24], [-0.41, 1.53, 29.95], [0.21, 5.06, 30.13], [1.37, 6.68, 30.1], [-0.93, 3.43, 30.11], [1.46, 4.17, 28.83], [-0.41, 1.53, 28.09], [1.46, 4.17, 26.89], [-1.65, 2.41, 26.85], [-0.51, 4.02, 26.87], [0.95, 6.08, 26.87], [-0.41, 1.53, 25.62], [1.46, 4.17, 24.93], [-0.42, 1.54, 23.69], [0.22, 5.06, 23.71], [1.35, 6.65, 23.73], [-0.91, 3.46, 23.72], [1.42, 4.17, 22.46], [-0.5, 1.58, 21.74], [1.03, 4.1, 20.54], [-1.25, 2.92, 20.53], [-1.63, 4.32, 18.81], [0.75, 5.95, 19.96], [-0.39, 1.63, 18.95], [-1.03, 5.94, 31.24], [-2.9, 3.29, 29.95], [-2.28, 6.82, 30.13], [-1.13, 8.44, 30.1], [-3.42, 5.19, 30.11], [-1.03, 5.93, 28.83], [-2.9, 3.29, 28.09], [-1.03, 5.93, 26.89], [-4.14, 4.17, 26.85], [-3.0, 5.78, 26.87], [-1.55, 7.84, 26.87], [-2.9, 3.29, 25.62], [-1.03, 5.93, 24.93], [-2.88, 3.28, 23.71], [-2.27, 6.81, 23.66], [-1.13, 8.41, 23.68], [-3.42, 5.19, 23.66], [-0.98, 5.94, 22.42], [-2.76, 3.25, 21.75], [-1.13, 5.5, 20.54], [-4.22, 3.91, 20.73], [-3.14, 5.6, 20.59], [-1.58, 7.58, 20.35], [0.04, 7.72, 17.59], [-3.52, 7.7, 31.24], [-5.39, 5.05, 29.95], [-4.77, 8.58, 30.13], [-3.62, 10.2, 30.1], [-5.92, 6.95, 30.11], [-3.52, 7.7, 28.83], [-5.39, 5.05, 28.09], [-3.52, 7.69, 26.89], [-6.64, 5.93, 26.85], [-5.5, 7.54, 26.87], [-4.04, 9.61, 26.87], [-5.39, 5.05, 25.62], [-3.52, 7.69, 24.93], [-5.4, 5.03, 23.69], [-4.77, 8.57, 23.66], [-3.65, 10.19, 23.69], [-5.91, 6.95, 23.66], [-3.52, 7.7, 22.42], [-5.55, 4.92, 21.76], [-3.67, 7.58, 20.44], [-6.77, 5.85, 20.59], [-5.67, 7.48, 20.48], [-4.3, 9.52, 20.39], [-5.62, 4.74, 18.99]], "relaxed_positions_A": [[-3.74, 5.27, 7.31], [-1.87, 7.92, 7.16], [-3.74, 7.92, 9.85], [-1.87, 5.28, 9.93], [-3.74, 5.28, 12.59], [-1.87, 7.93, 12.59], [-3.82, 7.8, 15.36], [-1.93, 5.19, 15.19], [-3.62, 5.4, 18.4], [-1.76, 8.1, 18.33], [-3.74, 10.56, 7.31], [-5.61, 7.92, 7.16], [-0.0, 2.64, 9.85], [-5.6, 5.28, 9.93], [0.0, 0.0, 12.59], [1.87, 2.64, 12.59], [0.1, 2.7, 15.1], [-5.71, 5.22, 15.32], [-4.0, 10.18, 18.21], [1.42, 2.42, 18.33], [-0.0, 5.27, 7.31], [-1.87, 2.63, 7.16], [-0.0, 7.92, 9.85], [1.87, 5.28, 9.93], [0.0, 5.28, 12.59], [-1.87, 2.64, 12.59], [-0.09, 7.89, 15.39], [1.97, 5.37, 15.21], [-0.03, 5.47, 17.87], [-1.75, 2.63, 17.77], [1.46, 4.16, 31.17], [-0.4, 1.51, 29.88], [0.22, 5.04, 30.06], [1.37, 6.66, 30.03], [-0.93, 3.41, 30.04], [1.47, 4.15, 28.76], [-0.4, 1.51, 28.02], [1.47, 4.15, 26.82], [-1.65, 2.39, 26.78], [-0.51, 4.0, 26.8], [0.95, 6.06, 26.8], [-0.4, 1.51, 25.55], [1.47, 4.15, 24.86], [-0.42, 1.52, 23.63], [0.21, 5.04, 23.62], [1.35, 6.62, 23.66], [-0.91, 3.45, 23.65], [1.44, 4.11, 22.4], [-0.5, 1.61, 21.67], [1.09, 4.17, 20.47], [-1.32, 2.95, 20.46], [-1.69, 4.4, 18.68], [0.75, 5.98, 19.84], [-0.4, 1.66, 18.89], [-1.03, 5.92, 31.17], [-2.89, 3.27, 29.88], [-2.27, 6.8, 30.06], [-1.12, 8.42, 30.03], [-3.42, 5.17, 30.04], [-1.02, 5.91, 28.76], [-2.89, 3.27, 28.02], [-1.02, 5.91, 26.82], [-4.14, 4.15, 26.78], [-3.0, 5.76, 26.8], [-1.54, 7.82, 26.8], [-2.89, 3.27, 25.55], [-1.03, 5.91, 24.86], [-2.89, 3.26, 23.66], [-2.26, 6.79, 23.58], [-1.13, 8.39, 23.61], [-3.4, 5.18, 23.6], [-0.97, 5.94, 22.35], [-2.8, 3.23, 21.69], [-1.13, 5.51, 20.46], [-4.24, 3.93, 20.68], [-3.14, 5.62, 20.53], [-1.57, 7.63, 20.28], [0.01, 7.67, 17.5], [-3.52, 7.68, 31.17], [-5.38, 5.04, 29.88], [-4.76, 8.56, 30.06], [-3.61, 10.19, 30.03], [-5.91, 6.93, 30.04], [-3.51, 7.68, 28.76], [-5.38, 5.04, 28.02], [-3.51, 7.67, 26.82], [-6.63, 5.91, 26.78], [-5.49, 7.52, 26.8], [-4.03, 9.59, 26.8], [-5.38, 5.03, 25.55], [-3.52, 7.67, 24.86], [-5.39, 5.03, 23.64], [-4.75, 8.55, 23.59], [-3.65, 10.17, 23.61], [-5.91, 6.95, 23.6], [-3.51, 7.67, 22.35], [-5.53, 4.97, 21.7], [-3.66, 7.62, 20.35], [-6.74, 5.9, 20.52], [-5.64, 7.54, 20.36], [-4.24, 9.59, 20.26], [-5.64, 4.8, 18.82]], "largest_force_eV_per_A": 0.07}, "notes_on_the_results": {"known_limit": "The crystals have begun to react or mix, which the values include, where atoms have lost at least half of their shortest bonds to their own crystal and are bonded to the other: 1 O of RuO₂ (from Ru to Mg). Where our DFT code holds a lanthanide's 4f shell in the core, it uses pslibrary's PAW files with an added f projector. That projector was set by agreement with VASP, so a repeat in VASP isn't wholly independent.", "warnings": ["The interface has rearranged, moving an atom of O in RuO₂ by 2.2 Å. The work includes that, and another search could end elsewhere."]}, "run_times": ["structure search with the learned potential PET-MAD and D3 (102 atoms): 206 s on 16 vCPUs (AMD EPYC).", "r²SCAN+rVV10 relaxation of a slab in our DFT code, 3 runs (30 to 102 atoms): 37 to 223 s each on 16 vCPUs (AMD EPYC).", "r²SCAN+rVV10 single point of a slab in our DFT code, 3 runs (30 to 102 atoms): 43 to 220 s each on 16 vCPUs (AMD EPYC)."]}